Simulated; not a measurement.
{"formula": "K4SrSi3O9", "space_group": "Ama2", "property": "elastic stiffness", "method": {"name": "r²SCAN, from the stresses under small strains with the atoms relaxed, at 0 K", "program": "dft", "known_error": "In our tests of r²SCAN on semiconductors and insulators without moments, the bulk modulus was typically 6% from the measured one (167 crystals), and the shear modulus 4%, mostly too high (57)."}, "notes": ["The remaining notes are on the crystal's structure and ground state.", "The gap in r²SCAN is typically 20 to 30% too narrow, by our tests."], "caution": "Some of these results are doubtful; see the notes after them.", "structure": {"cell": {"a": 10.999, "b": 7.945, "c": 11.919}, "sites": [["K", "4a", 0, 0, 0], ["K", "4a", 0, 0, 0.4441], ["K", "4b", 0.25, 0.0539, 0.6566], ["K", "4b", 0.25, 0.2234, 0.9491], ["Sr", "4b", 0.25, 0.4901, 0.7099], ["Si", "4b", 0.25, 0.2758, 0.4089], ["Si", "8c", 0.0311, 0.3057, 0.2305], ["O", "4a", 0, 0, 0.6847], ["O", "4b", 0.25, 0.074, 0.4192], ["O", "4b", 0.25, 0.378, 0.524], ["O", "8c", 0.0903, 0.2802, 0.778], ["O", "8c", 0.1027, 0.2134, 0.1314], ["O", "8c", 0.1289, 0.3385, 0.3362]], "relaxed_in": "r²SCAN", "starting_structure": "a calculated one from the Materials Project"}, "values": {"bulk_modulus_GPa": null, "shear_modulus_GPa": null, "young_modulus_GPa": null, "poisson_ratio": null, "elastically_stable": null, "elastic_constants_GPa": null, "density_g_per_cm3": 3.01}, "ground_state": {"method": "r²SCAN", "program": "dft", "energy_above_hull_meV_per_atom": 0, "magnetic_order": "none"}, "notes_on_the_results": {"notes": ["A strain of about 1% moves atoms by up to 0.27 Å, too far for the stresses to be taken as linear in it, so there are no reliable elastic constants. The crystal is very soft along that motion, or unstable. Atoms of the site K1, counting that element's sites in the structure's order, move furthest, one of them roughly along c, under the strain ε₃ = −1%, ε₆ = +1.5% (x along a and y in the plane of a and b).", "A linear fit to the stresses all the same gives, in GPa, C₁₁ = 128, C₁₂ = 43.0, C₁₃ = 38.3, C₂₂ = 104, C₂₃ = 34.4, C₃₃ = 112, C₄₄ = 35.7, C₅₅ = 27.8, C₆₆ = 28.5 (atoms relaxed under strains of about 1%, x along a and y in the plane of a and b). Hill's mean of those gives a bulk modulus of 63.7 GPa and a shear modulus of 33.3 GPa. These numbers may be far off, and don't count as results."]}, "run_times": {"this_property": ["r²SCAN relaxation in a fixed cell for the elastic constants, 6 runs (34 atoms, 48 k-points): from 43 s (6 steps) to 67 s (8 steps) on 16 vCPUs (AMD EPYC), summing to 5.5 min."]}}